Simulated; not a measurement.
{"formula": "BaY2CuO5", "space_group": "Pnma", "property": "relaxed structure and ground state", "method": {"name": "r²SCAN+D3", "program": "dft", "in_general": "The crystal is relaxed with density functional theory in a plane-wave PAW code, using r²SCAN+D3, with spin. That is r²SCAN, a meta-GGA functional, with the D3(BJ) correction for dispersion forces. DFT starts from a learned potential's guess (PET-MAD or PET-OMat) where that lies near the starting structure, and from the starting structure too where the guess goes far. A few collinear magnetic orders are tried wherever a moment survives, and the relaxation keeps the starting symmetry unless such an order lowers it. All this is at 0 K, for perfectly ordered crystals, without zero-point energy, spin–orbit coupling or a Hubbard U. D3 adds an attraction between pairs of atoms, whose strength goes by their elements and their numbers of neighbours. It is used with Becke–Johnson damping and without its three-body term. D4 has one, but its pair terms differ too, since they depend on charges and have other fitted numbers. In the binding between layers, chains or molecules, that difference outweighed the triples in about half of 38 crystals that we compared. For some elements the pairs' strength can change abruptly with the number of neighbours, which put steps of up to 75 meV per atom in the energies of their measured crystals as we scaled the cells. Such steps turned up with Cr, Mn, Fe, Co, Ni, Ge, Mo, Tc, Ru, Pd, In, Sn, W, Re, Tl and Pb, though seldom with some of them."}, "structure": {"cell": {"a": 12.123, "b": 5.644, "c": 7.118}, "sites": [["Ba", "4c", 0.0949, 0.25, 0.0692], ["Y", "4c", 0.2119, 0.25, 0.6154], ["Y", "4c", 0.4257, 0.25, 0.8965], ["Cu", "4c", 0.3395, 0.25, 0.2844], ["O", "4c", 0.3998, 0.25, 0.581], ["O", "8d", 0.0672, 0.5073, 0.6658], ["O", "8d", 0.2278, 0.0049, 0.3554]], "relaxed_in": "r²SCAN+D3", "starting_structure": "a measured one from the Crystallography Open Database", "before_relaxation": {"space_group": "Pnma", "cell": {"a": 12.179, "b": 5.659, "c": 7.132}, "sites": [["Ba", "4c", 0.0952, 0.25, 0.0698], ["Y", "4c", 0.2118, 0.25, 0.6163], ["Y", "4c", 0.4261, 0.25, 0.8958], ["Cu", "4c", 0.3406, 0.25, 0.2873], ["O", "4c", 0.3996, 0.25, 0.5801], ["O", "8d", 0.0675, 0.5072, 0.6655], ["O", "8d", 0.2276, 0.0044, 0.3562]]}}, "values": {"volume_Å3_per_atom": 13.53, "density_g_per_cm3": 6.26, "formation_energy_eV_per_atom": -3.033, "band_gap_eV": 1.61, "least_direct_gap_eV": 1.61, "magnetic_order": "antiferromagnetic", "net_spin_moment_μB_per_formula_unit": 0.0, "largest_atomic_spin_moment_μB": 0.63}, "measured": ["Measured at 293 K: a = 12.179 Å, b = 5.659 Å and c = 7.132 Å (Hsu et al., Acta Crystallographica B, 1996; COD 2101545). The relaxed volume is 0.9% smaller. In the measured cell, the relaxed fractional coordinates put every atom within 0.03 Å of its measured place."], "notes_on_the_results": {"notes": ["Relaxed BaY₂CuO₅: space group Pnma, 36 atoms in the primitive cell, 13.53 Å³ per atom, 6.26 g/cm³", "Neighbours: Ba has 11 O at 2.60 to 3.24 Å. Y1 has 7 O at 2.29 to 2.35 Å. Y2 has 7 O at 2.27 to 2.37 Å and 1 Cu at 2.95 Å. Cu has 5 O (2 at 1.97, 2 at 2.00 and 1 at 2.23 Å) and 2 Y at 2.82 and 2.95 Å [CuO₅ square pyramid]. O1 has 1 Cu at 2.23 Å, 2 Y at 2.27 and 2.29 Å and 3 Ba (1 at 2.60 and 2 at 2.82 Å). O2 and O3 have 1 Cu at 1.97 to 2.00 Å, 3 Y at 2.29 to 2.37 Å and 2 Ba at 2.94 to 3.24 Å. The shortest Ba–Cu distance is 3.27 Å, Y–Y 3.27 Å, Ba–Y 3.53 Å and Ba–Ba 3.77 Å.", "Formation energy: −3.033 eV per atom, from bcc Ba (space group Im-3m), hcp Y (space group P6_3/mmc, ferromagnetic in r²SCAN+D3, unlike the real metal; the moments lower it by about 40 meV per atom), fcc Cu (space group Fm-3m) and O₂ molecules.", "Magnetism: antiferromagnetic, with no net moment. Spins are opposed in half of the Cu–Cu pairs at 5.03 Å and in all at 5.64 Å. The spins form alternating (011) layers, 4.4 Å apart. The moments within atomic spheres, whose radii are about 0.4 of each atom's shortest bond and so grow with it, are Cu ±0.63, O2 ±0.08, O3 ±0.09 μB.", "This is the lowest state found from 14 collinear starts. On the structure relaxed from parallel spins, rougher runs with fewer k-points give the states these energies in meV per Cu, by the share of Cu–Cu pairs that are opposed: this order (half at 5.03 Å, half at 5.70 Å, none at 6.08 Å and all at 7.12 Å), −8.9; half at 5.03 Å, half at 5.70 Å, none at 6.08 Å and none at 7.12 Å, −8.9; none at 5.03 Å, all at 5.70 Å, all at 6.08 Å and none at 7.12 Å, −7.7; all at 5.03 Å, none at 5.70 Å, all at 6.08 Å and none at 7.12 Å, −6.1; parallel, 0. With the full k-points, and relaxed only where that promised a gain, this state lies 9.0 meV per Cu below parallel spins. This order promised next to none, so its structure is the one to which the parallel start relaxed. The list leaves out further states, from −5.5 up.", "Band gap (r²SCAN+D3): 1.61 eV, direct. That is in the zone of the magnetic cell, which is twice as large as the crystal's primitive cell and folds its bands."]}, "run_times": {"this_calculation": ["The learned potential PET-MAD, first guess at the structure, which DFT may not use (36 atoms): 17 s on 4 vCPUs (AMD EPYC).", "r²SCAN+D3 single point, 15 runs (spin-polarised): from 9 s (36 atoms, 24 k-points, light settings) to 4.3 min (72 atoms, 48 k-points) on 16 vCPUs, summing to 10 min.", "r²SCAN+D3 single point, 6 runs (36 atoms, light settings): from 11 s (18 k-points) to 27 s (18 k-points, spin-polarised) on 4 vCPUs (AMD EPYC), summing to 2.0 min.", "r²SCAN+D3 relaxation (36 atoms, 40 k-points, spin-polarised, 6 steps): 44 s on 16 vCPUs (Intel Xeon).", "r²SCAN+D3 single point with band energies, 3 runs (72 atoms, 48 k-points, spin-polarised): from 1.9 min (bands at 23 k-points) to 7.1 min (bands at 55 k-points) on 16 vCPUs, summing to 11 min.", "s-dftd3, D3 dispersion energies at several volumes (36 atoms): 1 s on 4 vCPUs (AMD EPYC).", "Together these used 6.0 vCPU-hours."]}}